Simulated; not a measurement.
{"property": "formation energy and charge levels of a defect in a 2D semiconductor or insulator", "host": "monolayer GaS (GaSe type)", "formula": "GaS", "defect": "an adatom of Cr", "symbol": "Cr_ad", "series": ["Adatoms on monolayer GaS, with what is put in changing", "Monolayers with Cr as an adatom, with the host changing"], "method": "Plane-wave PAW DFT in our DFT code, on a free-standing monolayer that repeats only in its plane, with no symmetry and no vibrations. r²SCAN+rVV10 made 131 rough relaxations in a cell of 48 sites at one k-point, from different sites, remade bonds, random moves and net spins, and from the lowest neutral shapes among 120 relaxations in a learned potential. The search had no starts from the learned potential PET-MAD. In 3,051 other cases its starts gave a neutral form over 0.1 eV (4% of a typical gap) below the other first starts' in 1.0%, and such a form of another defect in 2.4%. That test covered only neutral states. r²SCAN+rVV10 relaxed the lowest few at each charge in the main cell of 144 sites at Γ, and HSE06, which has no dispersion here, relaxed the lowest few of those, and each charge's shape at the next. r²SCAN+rVV10 also tried HSE06's lowest. rev-vdW-DF2 relaxed only r²SCAN+rVV10's lowest, or failing that HSE06's. Each of these three functionals has its own lattice, which is held. Forces were brought under 0.025 eV/Å. The charges from −2 to +2 were tried. The screened hybrid is a single point on HSE06's structure. It is r²SCAN with a share of exact exchange that follows the sheet's calculated screening, from 15% at short range to 100% at long range. Spin–orbit coupling is only in the values that name it, which are single points with any moment along the normal. Each listed charge's lowest state in the main cell was tested by our DFT code's search for lower electronic states. A charged cell is corrected to a lone defect by our own form of the dielectric-slab correction (after Komsa and others, Phys. Rev. X 4, 031044), with r²SCAN+rVV10's static polarisabilities and the far atoms' potentials.", "lab_check_and_known_error": "This kind missed its lab check for levels, sites and ionisation energies, and passed it for the type of doping. The levels were measured by tunnelling in Mo and W dichalcogenides on substrates, while these sheets are free, and are themselves uncertain by 0.1 to 0.35 eV. With spin–orbit shifts added, HSE06's one-electron levels missed 21 measured depths by 0.30 eV on average (14% of the gap, against a mark of 10%), mostly by being shallower, and ordered 87% of clearly different pairs rightly. Its charge transition levels missed 12 by 0.29 eV (15%), the screened hybrid's by 0.27 (14%), and both ordered only 55% rightly. HSE06 had the measured type of doping in 24 of 26 cases, and the site, shape or spin in 10 of 14, some of them measured on thicker crystals, and two hosts' ionisation energies missed by 3% on average. Before doubtful measurements were set aside those were 25 of 29, 10 of 15 and, for three hosts, 6%. No formation energy was checked against a measurement. In r²SCAN+rVV10, and mostly in Mo and W dichalcogenides, a cell about twice as large moved formation energies and levels by 0.02 eV on average (under 1% of the mean energy or gap), though a shallow carrier's can move by 0.2. In that functional VASP repeated 49 formation energies to 0.02 eV on average (0.7% of their mean size), and 99 levels to under 0.01 eV (0.3% of the gap). In 59 cases from across this kind, a search with three times the starts found an HSE06 state that was over 0.1 eV lower (4% of a typical gap) at 10 of 195 charges, by up to 0.85 eV, though at none in a Mo or W dichalcogenide.", "definitions": "A defect counts as named while its guests stay near their sites and no other atom leaves its own by most of a bond. Other defects of the same atoms, such as swaps, weren't searched in full. Charge transition levels are thermodynamic, between the lowest shapes and spins found at each charge, and include the weakly screened energy of charging a sheet in vacuum. Of the band gaps, only the screened hybrid's and G₀W₀'s have that energy too, so a level just beyond another method's edge (a negative depth) can be inside a free sheet's gap. The screened hybrid's depths can be a few tenths of an eV too large, as its gap is mostly wider than G₀W₀'s and lacks spin–orbit coupling. A substrate or a dielectric would narrow the gap, and make donors and acceptors shallower. A carrier spreads over the cell if its mean weight on the outer half of the atoms is over 60% of that on all. A charge that is only such a carrier isn't counted, and a method that doesn't hold a charge has no value for its levels. A defect that is positive at mid-gap acts as a donor, and one that is negative as an acceptor, while a neutral one may still be a deep trap. There two charges are given where a level lies within 0.1 eV, and a neutral defect's spread carrier counts as given up. The screening length is 2π times the in-plane polarisability. One-electron levels are Kohn–Sham eigenvalues above that method's valence band, aligned by the far atoms with no charge correction. They're among the ten bands on either side of the last filled one, less those that spread over the cell. Without spin or spin–orbit coupling each holds two electrons. HSE06's solid reservoirs have r²SCAN+rVV10's cells, which are scaled to its own minimum unless they hold layers, chains or molecules. In a limit that is rich in one of the host's elements, the monolayer sets the other's, and no further compound is considered. A method in which the monolayer is unstable against its elements has no such limits. Heights count from the bent sheet, and nearest atoms are in Å from the defect's middle, with z along the normal. Moments are Hirshfeld's. A small v is a vacancy.", "notes": ["The functionals differ over magnetic metals, and HSE06 suits them least, so formation energies from metallic Cr are less sure, though the levels don't rest on that. In HSE06, r²SCAN+rVV10 and rev-vdW-DF2 that metal has 3.2, 2.4 and 0.7 μB, and a cohesion of 2.8, 3.7 and 4.3 eV an atom.", "In the screened hybrid the charge -2 is stable over less than 0.15 eV, which is within the method's error."], "host_values": {"lattice_constants_Å": {"HSE06": [3.598], "r²SCAN+rVV10": [3.577], "rev-vdW-DF2": [3.61]}, "bonds_in_HSE06_Å": {"Ga–S": [2.33], "Ga–Ga": [2.46]}, "band_gap_eV": {"HSE06": 3.24, "screened hybrid": 4.29, "r²SCAN+rVV10": 2.81, "rev-vdW-DF2": 2.43, "r²SCAN+rVV10 with spin–orbit coupling": 2.8, "G₀W₀ from r²SCAN, on HSE06's structure": 4.25}, "valence_band_from_the_vacuum_eV": {"HSE06": -6.78, "screened hybrid": -7.34, "r²SCAN+rVV10": -6.49, "rev-vdW-DF2": -6.45, "r²SCAN+rVV10 with spin–orbit coupling": -6.49}, "static_screening_length_in_r²SCAN+rVV10_Å": 32.8, "carriers_trapped_by_the_perfect_sheet": {"about": "In the same cells and methods, the sheet with no defect was searched for a pair of holes or of electrons that traps itself, from joined atoms and broken bonds, and in HSE06 for a single carrier, from a few distortions. A positive depth means that they are lower trapped than in the band, and a negative one that the state is metastable. No barrier to trapping was calculated, and none of this was checked against a measurement.", "states": [{"carriers": "two electrons", "structure_in_HSE06": "Of the host's atoms, these have drawn together: Ga–Ga from 4.36 to 2.71 Å. Of the host's atoms, these have drawn apart: Ga–S from 2.33 to 3.26 Å and Ga–S from 2.33 to 3.27 Å.", "transition": "(0/-2)", "below_the_conduction_band_eV": {"HSE06": -0.64, "screened hybrid": -0.13, "r²SCAN+rVV10": -0.77}}, {"carriers": "a hole", "structure_in_HSE06": "No bond is made or broken. The largest moment is 0.12 μB, on Ga.", "transition": "(+1/0)", "above_the_valence_band_eV": {"HSE06": -0.27, "screened hybrid": 0.25}}, {"carriers": "two holes", "structure_in_HSE06": "Of the host's atoms, these have drawn apart: Ga–Ga from 2.46 to 4.32 Å.", "transition": "(+2/0)", "above_the_valence_band_eV": {"HSE06": -0.43, "screened hybrid": 0.01, "r²SCAN+rVV10": -0.83}}]}, "formation_energy_eV_per_formula_unit": {"HSE06": -1.55, "r²SCAN+rVV10": -1.46, "rev-vdW-DF2": -1.28}}, "formation_energy_when_neutral_eV": {"from bcc Cr": {"HSE06": 2.36, "r²SCAN+rVV10": 2.87, "rev-vdW-DF2": 3.1}}, "energy_released_as_the_free_neutral_atom_joins_the_sheet_eV": {"HSE06": 0.45, "r²SCAN+rVV10": 0.88, "rev-vdW-DF2": 1.24}, "charge_with_the_Fermi_level_at_mid_gap": {"HSE06": "+1", "screened hybrid": "+1", "r²SCAN+rVV10": "+1", "rev-vdW-DF2": "+1 or 0"}, "charges_stable_within_the_gap": {"HSE06": [1, 0, -1], "screened hybrid": [1, 0, -1, -2]}, "charge_transition_levels": [{"transition": "(+2/+1)", "from_the_vacuum_eV": {"HSE06": -7.32, "screened hybrid": -7.4, "r²SCAN+rVV10": -7.22, "rev-vdW-DF2": -7.17, "r²SCAN+rVV10 with spin–orbit coupling": -7.22}, "above_the_valence_band_eV": {"HSE06": -0.55, "screened hybrid": -0.06, "r²SCAN+rVV10": -0.73, "rev-vdW-DF2": -0.72, "r²SCAN+rVV10 with spin–orbit coupling": -0.73}, "below_the_conduction_band_eV": {"HSE06": 3.78, "screened hybrid": 4.36, "r²SCAN+rVV10": 3.53, "rev-vdW-DF2": 3.15, "r²SCAN+rVV10 with spin–orbit coupling": 3.53}, "notes_on_the_results": {"caution": ["In HSE06 and the screened hybrid the perfect sheet's own level for trapped holes is deeper than this one or within 0.2 eV of it, so in this step the defect holds them little better, if at all."]}}, {"transition": "(+1/0)", "from_the_vacuum_eV": {"HSE06": -4.54, "screened hybrid": -4.62, "r²SCAN+rVV10": -4.75, "rev-vdW-DF2": -5.17, "r²SCAN+rVV10 with spin–orbit coupling": -4.75}, "above_the_valence_band_eV": {"HSE06": 2.24, "screened hybrid": 2.71, "r²SCAN+rVV10": 1.75, "rev-vdW-DF2": 1.28, "r²SCAN+rVV10 with spin–orbit coupling": 1.74}, "below_the_conduction_band_eV": {"HSE06": 1.0, "screened hybrid": 1.58, "r²SCAN+rVV10": 1.06, "rev-vdW-DF2": 1.15, "r²SCAN+rVV10 with spin–orbit coupling": 1.06}}, {"transition": "(0/-1)", "from_the_vacuum_eV": {"HSE06": -4.04, "screened hybrid": -4.05, "r²SCAN+rVV10": -4.05, "rev-vdW-DF2": -4.26, "r²SCAN+rVV10 with spin–orbit coupling": -4.05}, "above_the_valence_band_eV": {"HSE06": 2.74, "screened hybrid": 3.28, "r²SCAN+rVV10": 2.44, "rev-vdW-DF2": 2.19, "r²SCAN+rVV10 with spin–orbit coupling": 2.44}, "below_the_conduction_band_eV": {"HSE06": 0.5, "screened hybrid": 1.01, "r²SCAN+rVV10": 0.36, "rev-vdW-DF2": 0.24, "r²SCAN+rVV10 with spin–orbit coupling": 0.36}}, {"transition": "(-1/-2)", "caution": "Some of these results are doubtful; see the notes after them.", "from_the_vacuum_eV": {"HSE06": -3.02, "screened hybrid": -3.07, "r²SCAN+rVV10": -3.06, "rev-vdW-DF2": -3.21, "r²SCAN+rVV10 with spin–orbit coupling": -3.07}, "above_the_valence_band_eV": {"HSE06": 3.76, "screened hybrid": 4.26, "r²SCAN+rVV10": 3.43, "rev-vdW-DF2": 3.24, "r²SCAN+rVV10 with spin–orbit coupling": 3.43}, "below_the_conduction_band_eV": {"HSE06": -0.52, "screened hybrid": 0.03, "r²SCAN+rVV10": -0.62, "rev-vdW-DF2": -0.81, "r²SCAN+rVV10 with spin–orbit coupling": -0.62}, "notes_on_the_results": {"caution": ["In HSE06 and the screened hybrid the perfect sheet's own level for trapped electrons is deeper than this one or within 0.2 eV of it, so in this step the defect holds them little better, if at all. At the charge -2 the same atoms were 0.2 eV lower as another defect, in r²SCAN+rVV10's rough search, though against the neutral state the counted one then gained most of that in the main cell."]}}], "agreement_of_the_methods": "HSE06, r²SCAN+rVV10 and rev-vdW-DF2 agree on the sign of the formation energy from the elements, and span 0.74 eV, or 24% of the largest. HSE06, screened hybrid, r²SCAN+rVV10 and rev-vdW-DF2 agree on its charge at mid-gap, though a level lies close to there. From the vacuum, the 4 functionals' (+2/+1) levels span 0.23 eV, or 7% of HSE06's gap. From the vacuum, the 4 functionals' (+1/0) levels span 0.63 eV, or 19% of HSE06's gap. From the vacuum, the 4 functionals' (0/-1) levels span 0.22 eV, or 7% of HSE06's gap. From the vacuum, the 4 functionals' (-1/-2) levels span 0.19 eV, or 6% of HSE06's gap.", "states": [{"charge": 2, "method": "HSE06", "net_spin_μB": 4, "structure": "One Cr lies 1.32 Å beyond the sheet's outer plane of atoms, in a hollow, with 3 S at 2.36, 2.40 and 2.49 Å.", "largest_moments_μB": ["Cr 3.87"], "Bader_charges_e": ["Cr +1.25"], "one_electron_levels_in_the_gap_eV": {"HSE06": ["0.80: up, empty, 68% on Cr, 20% on S, 11% on Ga", "2.52: up, empty, 47% on Cr, 28% on Ga, 25% on S", "2.95: up, empty, 61% on Ga, 37% on S", "2.98: up, empty, 61% on Ga, 37% on S", "2.79: down, empty, 54% on Cr, 25% on Ga, 20% on S", "2.92: down, empty, 52% on Ga, 32% on S, 17% on Cr", "2.95: down, empty, 59% on Ga, 37% on S", "2.99: down, empty, 59% on Ga, 37% on S"], "r²SCAN+rVV10 with spin–orbit coupling": ["0.09: empty", "2.10: empty", "2.40: empty", "2.54 (×3): empty", "2.57 (×2): empty", "2.72: empty", "2.79 (×2): empty"]}, "charge_correction_eV": 3.37, "nearest_atoms": ["Cr 0.00 0.00 3.52", "S 0.03 -1.93 2.17", "S -1.70 1.04 2.19", "S 1.83 1.07 2.21", "Ga -1.87 -1.05 1.03", "Ga 1.95 -1.01 1.06", "Ga 0.07 2.21 1.07"]}, {"charge": 1, "method": "HSE06", "net_spin_μB": 5, "structure": "One Cr lies 1.55 Å beyond the sheet's outer plane of atoms, in a hollow, with 3 S at 2.57 Å.", "largest_moments_μB": ["Cr 4.64", "S 0.06", "S 0.06", "S 0.06"], "Bader_charges_e": ["Cr +0.85"], "one_electron_levels_in_the_gap_eV": {"HSE06": ["0.05 (×2): up, filled, 79% on Cr, 13% on S, 8% on Ga", "0.11: up, filled, 65% on Cr, 22% on S, 13% on Ga", "0.52 (×2): up, filled, 75% on Cr, 16% on S, 9% on Ga", "2.94: up, empty, 36% on Cr, 36% on Ga, 28% on S"], "r²SCAN+rVV10 with spin–orbit coupling": ["0.59 (×3): filled", "0.98 (×2): filled", "2.39: empty"]}, "charge_correction_eV": 0.89, "nearest_atoms": ["Cr 0.00 0.00 3.79", "S 0.00 -2.04 2.22", "S 1.77 1.02 2.22", "S -1.77 1.02 2.22", "Ga 0.00 2.13 1.12", "Ga 1.85 -1.07 1.12", "Ga -1.84 -1.07 1.12"], "next_states_found": [{"higher_by_eV": {"HSE06": 0.04}, "net_spin_μB": 5, "structure": "One Cr lies 1.60 Å beyond the sheet's outer plane of atoms, in line with a site of Ga along the normal, with 3 S at 2.59 Å and 1 Ga at 2.84 Å."}]}, {"charge": 0, "method": "HSE06", "net_spin_μB": 4, "structure": "One S lies 0.60 Å outwards and 0.75 Å sideways from a site of S, with 1 Cr at 2.29 Å and 2 Ga at 2.32 and 2.34 Å. From it, that site's other neighbours are 1 Ga at 3.42 Å. One Cr lies 0.85 Å beyond the sheet's outer plane of atoms, in a hollow, with 2 S at 2.29 and 2.38 Å and 2 Ga at 2.45 and 3.06 Å.", "largest_moments_μB": ["Cr 4.03", "Ga -0.11", "Ga -0.06", "S 0.06"], "Bader_charges_e": ["S -0.97", "Cr +0.85"], "one_electron_levels_in_the_gap_eV": {"HSE06": ["0.01: up, filled, 61% on S, 34% on Ga, 6% on Cr", "0.05: up, filled, 51% on S, 27% on Ga, 21% on Cr", "0.18: up, filled, 49% on Cr, 36% on S, 15% on Ga", "0.45: up, filled, 53% on Cr, 25% on S, 22% on Ga", "3.08: up, empty, 55% on Ga, 31% on S, 13% on Cr", "0.01 (×2): down, filled, 64% on S, 36% on Ga", "1.14: down, filled, 51% on Ga, 34% on S, 16% on Cr"], "r²SCAN+rVV10 with spin–orbit coupling": ["0.16: filled", "0.37: filled", "0.68: filled", "0.75: filled", "0.91: filled", "1.02: filled", "2.65: empty", "2.72: empty"]}, "nearest_atoms": ["S 1.14 -0.06 2.98", "Cr -1.14 0.06 3.19", "Ga 0.62 -1.73 1.44", "Ga 2.29 1.26 1.46", "S -3.37 0.24 2.39", "Ga -1.36 1.33 1.12", "S -1.33 -2.76 2.35", "S 4.23 0.28 2.34", "S 2.38 -2.97 2.36", "Ga -3.18 -1.78 1.25", "S -1.39 3.42 2.26", "S 2.26 3.43 2.36"], "next_states_found": [{"higher_by_eV": {"HSE06": 0.02}, "net_spin_μB": 4, "structure": "One Cr lies 1.01 Å beyond the sheet's outer plane of atoms, with 3 S at 2.32 and 2.56 (×2) Å and 1 Ga at 2.43 Å. Of the host's atoms, these have drawn apart: Ga–S from 2.33 to 3.44 Å."}, {"higher_by_eV": {"HSE06": 0.18}, "net_spin_μB": 6, "structure": "One Cr lies 1.85 Å beyond the sheet's outer plane of atoms, in a hollow, with 3 S at 2.75 Å."}]}, {"charge": -1, "method": "HSE06", "net_spin_μB": 5, "structure": "One Ga lies 0.66 Å inwards and 1.24 Å sideways from a site of Ga, with 3 Ga at 2.42 and 2.77 (×2) Å, 1 Cr at 2.66 Å and 2 S at 2.70 Å. From it, that site's other neighbours are 1 S at 4.25 Å. One Cr lies 1.60 Å outwards and 0.15 Å sideways from a site of Ga, with 3 S at 2.35 and 2.42 (×2) Å and 1 Ga at 2.66 Å.", "largest_moments_μB": ["Cr 4.32", "Ga 0.11", "S 0.10", "S 0.10", "S 0.08"], "Bader_charges_e": ["Ga +0.26", "Cr +0.84"], "one_electron_levels_in_the_gap_eV": {"HSE06": ["0.45 (×2): up, filled, 68% on Cr, 20% on S, 12% on Ga", "0.54: up, filled, 59% on Cr, 25% on S, 15% on Ga", "1.01: up, filled, 60% on Cr, 26% on S, 13% on Ga", "1.10: up, filled, 67% on Cr, 24% on S, 9% on Ga", "1.61: up, filled, 58% on Ga, 34% on S, 8% on Cr", "0.03 (×2): down, filled, 64% on S, 35% on Ga", "1.57: down, filled, 63% on Ga, 36% on S"], "r²SCAN+rVV10 with spin–orbit coupling": ["0.02 (×3): filled", "0.68: filled", "0.81: filled", "0.88: filled", "1.25: filled", "1.39: filled", "1.44: filled", "1.54: filled"]}, "charge_correction_eV": 0.74, "nearest_atoms": ["Ga -0.76 0.44 0.61", "Cr 0.45 -0.26 2.88", "S 2.48 -1.43 2.64", "S -1.68 -1.32 2.45", "S 0.30 2.12 2.45", "Ga 0.51 -0.29 -1.32", "Ga -1.55 3.01 1.30", "Ga -3.38 -0.16 1.29", "Ga -1.47 2.93 -1.16", "Ga -3.27 -0.19 -1.16", "S 0.31 1.93 -2.31", "S -1.51 -1.23 -2.30", "S -3.36 1.94 2.35", "Ga 2.15 -3.25 1.30", "Ga 3.89 -0.24 1.30", "Ga 2.10 2.95 1.27", "Ga -1.50 -3.29 1.27"], "next_states_found": [{"higher_by_eV": {"HSE06": 0.18}, "net_spin_μB": 5, "structure": "One S lies 0.73 Å outwards and 0.75 Å sideways from a site of S, with 1 Cr at 2.32 Å and 2 Ga at 2.32 and 2.36 Å. From it, that site's other neighbours are 1 Ga at 3.38 Å. One Cr lies 0.73 Å beyond the sheet's outer plane of atoms, in a hollow, with 2 S at 2.32 and 2.34 Å and 1 Ga at 2.52 Å. Of the host's atoms, these have drawn together: Ga–Ga from 3.60 to 2.76 Å. Of the host's atoms, these have drawn apart: Ga–S from 2.33 to 3.51 Å."}, {"higher_by_eV": {"HSE06": 0.25}, "net_spin_μB": 3, "structure": "One Cr lies 0.69 Å beyond the sheet's outer plane of atoms, in a hollow, with 2 S at 2.32 and 2.34 Å and 1 Ga at 2.44 Å. Of the host's atoms, these have drawn apart: Ga–S from 2.33 to 3.28 Å and Ga–S from 2.33 to 3.57 Å. Its moments are opposed (a broken-symmetry state), so this isn't a true gap between multiplets."}]}, {"charge": -2, "method": "HSE06", "net_spin_μB": 4, "structure": "One S lies 0.66 Å outwards and 0.69 Å sideways from a site of S, with 2 Ga at 2.30 and 2.39 Å and 1 Cr at 2.34 Å. From it, that site's other neighbours are 1 Ga at 3.37 Å. One Cr lies 0.66 Å beyond the sheet's outer plane of atoms, in a hollow, with 2 S at 2.34 Å and 2 Ga at 2.50 and 3.09 Å. Of the host's atoms, these have drawn together: Ga–Ga from 3.60 to 2.48 Å. Of the host's atoms, these have drawn apart: Ga–S from 2.33 to 3.24 Å and Ga–S from 2.33 to 3.57 Å.", "largest_moments_μB": ["Cr 4.01", "Ga -0.10"], "Bader_charges_e": ["S -0.98", "Cr +0.80"], "one_electron_levels_in_the_gap_eV": {"HSE06": ["0.01: up, filled, 64% on S, 29% on Ga, 7% on Cr", "0.05: up, filled, 59% on Cr, 26% on S, 14% on Ga", "0.11: up, filled, 54% on S, 31% on Ga, 15% on Cr", "0.24: up, filled, 51% on S, 29% on Ga, 20% on Cr", "0.28: up, filled, 38% on S, 37% on Cr, 25% on Ga", "0.42: up, filled, 56% on Cr, 30% on S, 14% on Ga", "0.51: up, filled, 65% on Cr, 25% on S, 10% on Ga", "0.90: up, filled, 50% on Cr, 25% on S, 24% on Ga", "1.79: up, filled, 60% on Ga, 31% on S, 8% on Cr", "0.02: down, filled, 72% on S, 27% on Ga", "0.15: down, filled, 64% on S, 36% on Ga", "0.25: down, filled, 66% on S, 33% on Ga", "1.35: down, filled, 54% on Ga, 39% on S, 8% on Cr", "2.00: down, filled, 63% on Ga, 27% on S, 10% on Cr"], "r²SCAN+rVV10 with spin–orbit coupling": ["0.05 (×2): filled", "0.09: filled", "0.14 (×2): filled", "0.27 (×2): filled", "0.59: filled", "0.80: filled", "0.97: filled", "1.13: filled", "1.21: filled", "1.25: filled", "1.70: filled", "1.84: filled"]}, "charge_correction_eV": 3.06, "nearest_atoms": ["S -0.45 1.08 3.04", "Cr 0.45 -1.08 3.01", "Ga -1.99 0.67 1.27", "Ga 1.21 1.50 1.50", "S 1.76 -3.01 2.82", "Ga -0.86 -1.50 0.92", "S 3.15 0.39 2.38", "Ga 3.09 -1.76 1.40", "S -2.27 3.67 2.46", "S 1.42 3.67 2.36", "S -2.30 -2.85 2.30"], "next_states_found": [{"higher_by_eV": {"HSE06": 0.12}, "net_spin_μB": 4, "structure": "One S lies 1.35 Å outwards and 0.80 Å sideways from a site of S, with 1 Ga at 2.26 Å and 1 Cr at 2.27 Å. From it, that site's other neighbours are 2 Ga at 3.37 and 3.45 Å. One Cr lies 0.88 Å beyond the sheet's outer plane of atoms, in a hollow, with 2 S at 2.27 and 2.35 Å and 2 Ga at 2.51 and 2.93 Å. Around a taken site of S, Ga–Ga has closed from 3.60 to 3.05 Å. Of the host's atoms, these have drawn together: Ga–Ga from 3.60 to 2.55 Å. Of the host's atoms, these have drawn apart: Ga–S from 2.33 to 3.67 Å. The sheet bends by 0.3 Å across the cell."}, {"higher_by_eV": {"HSE06": 0.59}, "net_spin_μB": 6, "structure": "One Ga lies 0.66 Å inwards and 0.74 Å sideways from a site of Ga, with 3 Ga at 2.39 and 2.90 (×2) Å and 1 Cr at 2.57 Å. From it, that site's other neighbours are 2 S at 3.31 Å. One S lies 0.77 Å outwards and 0.61 Å sideways from a site of S, with 2 Ga at 2.34 Å and 1 Cr at 2.42 Å. One Cr lies 1.88 Å outwards and 0.27 Å sideways from a site of Ga, with 3 S at 2.42 and 2.46 (×2) Å and 1 Ga at 2.57 Å. Those two sites are 2.34 Å apart."}]}], "lowest_neutral_shapes_of_the_search": [{"method": "r²SCAN+rVV10, roughly, in the small cell", "above_the_lowest_eV": 0.0, "net_spin_μB": 4, "structure": "One Cr lies 0.94 Å beyond the sheet's outer plane of atoms, in a hollow, with 3 S at 2.29 and 2.50 (×2) Å and 1 Ga at 2.39 Å. Of the host's atoms, these have drawn apart: Ga–S from 2.33 to 3.40 Å."}, {"method": "r²SCAN+rVV10, roughly, in the small cell", "above_the_lowest_eV": 0.01, "net_spin_μB": 4, "structure": "One Cr lies 0.70 Å beyond the sheet's outer plane of atoms, in a hollow, with 3 S at 2.27, 2.34 and 2.67 Å and 2 Ga at 2.42 and 2.88 Å. Of the host's atoms, these have drawn apart: Ga–S from 2.33 to 3.33 Å."}, {"method": "r²SCAN+rVV10, roughly, in the small cell", "above_the_lowest_eV": 0.05, "net_spin_μB": 4, "structure": "One S lies 0.64 Å outwards and 0.71 Å sideways from a site of S, with 1 Cr at 2.27 Å and 2 Ga at 2.33 Å. From it, that site's other neighbours are 1 Ga at 3.40 Å. One Cr lies 0.93 Å beyond the sheet's outer plane of atoms, in a hollow, with 2 S at 2.27 and 2.36 Å and 1 Ga at 2.41 Å."}, {"method": "r²SCAN+rVV10, roughly, in the small cell", "above_the_lowest_eV": 0.18, "net_spin_μB": 6, "structure": "One Cr lies 1.81 Å beyond the sheet's outer plane of atoms, in a hollow, with 3 S at 2.71 and 2.73 (×2) Å."}], "run_times": ["r²SCAN+rVV10 single point in our DFT code (48 atoms): 14 s on 4 vCPUs (AMD EPYC).", "r²SCAN+rVV10 rough relaxations of the search, up to eight in turn, in our DFT code, 24 runs (49 atoms): 73 to 5,186 s each on 4 vCPUs (AMD EPYC 9755).", "relaxations with a learned potential, and not DFT (49 atoms): 7 s on one shared H100.", "r²SCAN+rVV10 single point in our DFT code, 7 runs (144 to 145 atoms): 38 to 272 s each on 16 vCPUs (AMD EPYC, AMD EPYC 9755).", "r²SCAN+rVV10 relaxation in our DFT code, 17 runs (145 atoms): 247 to 686 s each on 16 vCPUs (AMD EPYC 9755).", "HSE06 single point in our DFT code (144 atoms): 14 s on one H200.", "HSE06 relaxation in our DFT code, 27 runs (145 atoms): 17 to 43 s each on one H100.", "HSE06 search for a lower electronic state in our DFT code, 7 runs (145 atoms): 41 to 70 s each on one H100.", "r²SCAN+rVV10 search for a lower electronic state in our DFT code, 7 runs (145 atoms): 500 to 942 s each on 16 vCPUs (AMD EPYC 9755).", "screened hybrid single point in our DFT code (144 atoms): 35 s on one H200.", "screened hybrid single point with a search for a lower electronic state in our DFT code, 5 runs (145 atoms): 107 to 191 s each on one H100.", "rev-vdW-DF2 single point in our DFT code (144 atoms): 43 s on 16 vCPUs (AMD EPYC).", "rev-vdW-DF2 relaxation with a search for a lower electronic state in our DFT code, 5 runs (145 atoms): 415 to 669 s each on 16 vCPUs (AMD EPYC 9755).", "r²SCAN+rVV10 spin–orbit single point in our DFT code (144 atoms): 12 s on one H200.", "r²SCAN+rVV10 spin–orbit single point with a search for a lower electronic state in our DFT code, 5 runs (145 atoms): 36 to 53 s each on one H100."]}